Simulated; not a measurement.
{"formula": "Co2RuZnC", "space_group": "P4/mmm", "property": "altermagnetism and spin splitting", "method": {"name": "r²SCAN", "program": "dft", "known_error": "Its classing of a given order agreed with a second analysis for all 137 antiferromagnets in our tests, so it is as sure as the calculated order and structure."}, "notes": ["The remaining notes are on the crystal's structure and ground state.", "r²SCAN puts the magnetic metals Cr, Fe and Co too low in energy beside many of their compounds, so one that has been made can seem unstable, most of all where that element is among its competing phases.", "r²SCAN can give a metal moments that are too large, or that the real one lacks, and can choose the wrong order."], "values": {"is_altermagnet": false, "largest_spin_moment_within_a_sphere_μB": 1.26, "best_other_order_less_best_altermagnet_meV_per_magnetic_atom": -157}, "structure": {"cell": {"a": 3.764, "c": 3.969}, "sites": [["Co", "2e", 0, 0.5, 0.5], ["Ru", "1a", 0, 0, 0], ["Zn", "1c", 0.5, 0.5, 0], ["C", "1b", 0, 0, 0.5]], "relaxed_in": "r²SCAN", "starting_structure": "a calculated one from the Alexandria database"}, "ground_state": {"method": "r²SCAN", "program": "dft", "energy_above_hull_meV_per_atom": 148, "magnetic_order": "antiferromagnetic"}, "notes_on_the_results": {"notes": ["In the calculated order, spins are parallel out to 3.76 Å, and opposed in all of the Co–Co pairs at 3.97 Å and in all at 4.78 Å. The real crystal's pattern can be another.", "It isn't an altermagnet, since a translation takes one spin's atoms to the other's, which makes the two spins' bands the same at every k-point. Of the orders that were searched, the best altermagnet lies 157 meV per Co higher. That compares the best order of each sort on the structure and k-points of the search's rougher runs, and so leaves out what each gains by relaxing."]}}